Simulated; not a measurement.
{"formula": "NbFePd14", "space_group": "P4/mmm", "property": "magnetic ground state among collinear orders", "method": {"name": "r²SCAN", "program": "dft", "known_error": "On metals of V to Ni other than oxides and halides in our tests, it told rightly whether a magnet has a net moment or is an antiferromagnet in 82 of 96, made strong magnets' net moments 14% too large on average, and gave moments to 13 of 22 that have no magnetic order. Its competing phases and elements may have used any of our builds. Put on one zero, their energies agreed within 0.13 meV per atom in nine of ten, but about one magnetic run in fifty ended in another state."}, "notes": ["The moments are spins alone, and a site's is that within a sphere whose radius is about 0.4 of its atom's shortest bond.", "A label such as Pd2 counts that element's sites, in the structure's order.", "Moments that are too large can reverse the polarisation's sign, as they do in iron.", "r²SCAN puts the magnetic metals Cr, Fe and Co too low in energy beside many of their compounds, so one that has been made can seem unstable, most of all where that element is among its competing phases.", "In our tests r²SCAN made most magnetic metals' net moments too large, a few by over half. A weak moment can be several times too large, and even a large one may not be real."], "caution": "Some of these results are doubtful; see the notes after them.", "values": {"magnetic_order": "ferromagnetic", "kind_of_order_is_decided_in_this_method": true, "net_moment_μB_per_formula_unit": 4.77, "magnetisation_T": 0.23, "site_moments_μB": {"Nb": -0.12, "Fe": 3.59, "Pd2": 0.05, "Pd3": 0.13, "Pd4": 0.13, "Pd5": 0.12}, "spin_polarisation_at_fermi_level_percent": -24, "list_of_orders": [{"order": "parallel spins", "energy_meV_per_magnetic_atom": 0}, {"order": "spins opposed in half of the Fe–Fe pairs at 5.55 Å and all at 7.75 Å", "energy_meV_per_magnetic_atom": 13.0}, {"order": "spins opposed in all of the Fe–Fe pairs at 5.55 Å and none at 7.75 Å", "energy_meV_per_magnetic_atom": 13.6}, {"order": "spins opposed in 1/4 of the Fe–Fe pairs at 5.55 Å and none at 7.75 Å", "energy_meV_per_magnetic_atom": 19.3}]}, "structure": {"cell": {"a": 5.548, "c": 7.75}, "sites": [["Nb", "1a", 0, 0, 0], ["Fe", "1c", 0.5, 0.5, 0], ["Pd", "1b", 0, 0, 0.5], ["Pd", "1d", 0.5, 0.5, 0.5], ["Pd", "2e", 0, 0.5, 0.5], ["Pd", "2f", 0, 0.5, 0], ["Pd", "8r", 0.2503, 0.2503, 0.2422]], "relaxed_in": "r²SCAN", "starting_structure": "a calculated one from the Alexandria database"}, "ground_state": {"method": "r²SCAN", "program": "dft", "energy_above_hull_meV_per_atom": 37}, "notes_on_the_results": {"notes": ["By their coarse meshes of k-points, the list's energies can be several meV off.", "The polarisation is averaged over about 0.1 eV, and is negative since it favours the minority spin.", "This is the lowest state found from eight collinear starts. The list's distances and energies, per Fe, are from rougher runs with fewer k-points, on the structure relaxed from parallel spins. With the full k-points, and relaxed only where that promised a gain, the best other state lies 12.8 meV per Fe higher. The list leaves out further states, from +28 up."]}}